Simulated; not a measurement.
{"step": "RhH(CO)2* → Rh(CO)2* + H*", "face": "RhAl(110)", "about": "Part of a network of reactions for the thermal atomic layer deposition of RhAl on itself. The slab was cut from the crystal at rev-vdW-DF2's lattice (a = 2.990 Å), and is 6.4 Å thick, with its lowest 50% of atoms held and Al and Rh outermost. In rev-vdW-DF2 it had the lowest surface energy of 8 endings of 5 low-index faces that aren't polar, each in its smallest cell, at chemical potentials midway between those of the film's equilibria with its two neighbouring solids. In rev-vdW-DF2's tests of this slab with Cl, CO and an adatom, a finer k-mesh than the energies' moved an energy of adsorption by up to 0.04 eV (2.3%), a wider cell (where the site was the same) by 0.009 eV (0.5%), and more held layers by 0.06 eV (3.7%), where the percentages are of those energies' mean size.", "method": "Plane-wave PAW DFT in our DFT code. rev-vdW-DF2 made the structures and vibrations, from starts that learned potentials proposed, and r²SCAN+rVV10, optB88-vdW and RPBE are single points on those structures. optB88-vdW is close kin to rev-vdW-DF2, so their agreement shows little, and RPBE has no dispersion, so it binds large fragments too weakly. A star marks what is adsorbed. Each fragment is alone in its cell on a clean face, where a film that grows is crowded and rough. Energies are electronic, with no zero-point energy unless they say so. The slab is Al32Rh32, with its lowest 32 atoms held, in a cell of 1.01 nm² by 25 Å, with a dipole correction. Its k-mesh is 2×2 shifted for structures and 3×3 for energies, which are extrapolated from a Gaussian smearing of 0.2 eV. Each energy had a search for lower electronic states. rev-vdW-DF2's also tested for a magnet, and the other methods have spin only where it found one. Wavenumbers are with the slab held still, so by the reduced mass the stretch of a bond to one of its atoms is too low, by up to about half where that atom is much the lighter. Reactants and products are each at their lowest found, and apart, from runs that aren't among those timed here. Atoms count as bonded within 1.22 times the sum of their covalent radii plus 0.1 Å, and hollows of different stacking aren't told apart.", "search": "The learned potential PET-MAD began 18 scans and 40 guesses with the bonds half made, and refined the lowest, which it also tried at 24 other places. Another learned potential climbed from 32 copies of the lowest tops. DFT tried 4 of the lowest paths, and a lower one may exist. Moves between sites and conformers are taken to be faster than the step. One calculator jumped between all these structures, which is the likely cause of any warning on its trajectory's energy.", "known_errors": ["Against 15 barriers of small molecules on Ru, Rh, Ir and NiAl, derived from measurements (three are those of functionals that match molecular beams, one of them RPBE), the mean absolute error was 0.41 eV (46% of the mean size) in rev-vdW-DF2, 0.50 (55%) in r²SCAN+rVV10, 0.35 (39%) in optB88-vdW and 0.16 (18%) in RPBE. On average rev-vdW-DF2 put the 7 from the gas 0.56 eV (77%) too low, the 5 splittings on the surface 0.29 eV (31%) too low and the 3 recombinations 0.28 eV (22%) too high. In rev-vdW-DF2, 29 differences between them of over 0.2 eV (0.87 on average) were 58% off, and 86% had the right sign. So rev-vdW-DF2 missed our pass mark (0.2 eV and 25%, with differences under 50% off and 85% right in sign). RPBE met it. Trends between faces are barely tested. No measured case had a halogen, a precursor or a large ligand, or was on Mo or a silicide.", "In all 26 whole reactions that were checked against tabulated enthalpies (of metal halides, carbonyls and RuO₄), all four methods put the way from the gaseous precursor to the film too far uphill, by a mean 1.6 to 1.9 eV a molecule (47% to 57% of the mean size). Their spread doesn't show this error, and how it's shared among the steps is unknown.", "A random 162 steps were searched again on PET-MAD alone, about three times as hard and from another seed. In rev-vdW-DF2 its top was over 0.1 eV lower (about 14% of a typical barrier) in 24, and that much higher in 11. Only 10 of the lower ones were converged saddles that lead to the products, and those were at most 0.5 eV lower.", "As a test of the program alone, VASP made r²SCAN+rVV10 single points on the same structures for 1099 steps of smaller fragments without spin. Its barriers differed from our DFT code's by a mean 0.004 eV (0.6% of their mean size), and by at most 0.03."], "outcome": "The top is a saddle that was converged on DFT's forces, with a negative curvature along its mode. DFT relaxations from its two sides gave the structures before and after it. Those could stop at 0.05 eV/Å, so either may be a shelf and no true minimum.", "top_above_the_reactants_eV": {"rev-vdW-DF2": 0.18, "r²SCAN+rVV10": 0.17, "optB88-vdW": 0.19, "RPBE": 0.18, "range": "0.02 eV, 11% of their mean size (0.02 eV without RPBE)"}, "reaction_energy_eV": {"rev-vdW-DF2": -0.44, "r²SCAN+rVV10": -0.51, "optB88-vdW": -0.38, "RPBE": -0.29, "range": "0.22 eV, 54% of their mean size (0.13 eV without RPBE)", "signs": "agree"}, "rates": {"about": "By transition-state theory, at kT/h over the highest in free energy of the top and the two sides, with no tunnelling, diffusion or count of equivalent paths. Where two fragments meet, a constant is per site, and is to be multiplied by both coverages. The adsorbate's atoms vibrate harmonically on a rigid slab, with imaginary modes and those under 50 cm⁻¹ raised to that, which understates the entropy of what is loosely bound.", "°C": [200, 300, 400], "forward": {"rev-vdW-DF2_zero_point_change_to_the_top_eV": -0.06, "rev-vdW-DF2_prefactor_over_the_top_at_300_°C_per_s": "9.7e+12", "log10_rate_constant_per_s": {"rev-vdW-DF2": [11.7, 12.0, 12.2], "r²SCAN+rVV10": [11.8, 12.1, 12.3], "optB88-vdW": [11.5, 11.8, 12.1], "RPBE": [11.7, 12.0, 12.2], "range": [0.3, 0.3, 0.2], "range_without_RPBE": [0.3, 0.3, 0.2]}}, "backward": {"rev-vdW-DF2_zero_point_change_to_the_top_eV": -0.04, "rev-vdW-DF2_prefactor_over_the_top_at_300_°C_per_s": "3.1e+13", "log10_rate_constant_per_s": {"rev-vdW-DF2": [7.2, 8.4, 9.2], "r²SCAN+rVV10": [6.6, 7.9, 8.8], "optB88-vdW": [7.7, 8.7, 9.5], "RPBE": [8.8, 9.7, 10.3], "range": [2.2, 1.8, 1.5], "range_without_RPBE": [1.1, 0.8, 0.7]}}}, "in_rev-vdW-DF2": {"apart": {"RhH(CO)2*": "Rh to 2 Al and 2 Rh; C to 1 Rh; H to 1 Rh", "Rh(CO)2*": "Rh to 2 Al and 2 Rh; C to 1 Rh (×2)", "H*": "H to 1 Al and 2 Rh"}, "along_the_path": {"before": {"eV_against_the_top_on_the_structures_mesh": -0.19, "parting_Rh1–H6_Å": 1.81, "bonded": "Rh to 2 Al and 2 Rh; C to 1 Rh; H to 1 Rh"}, "top": {"eV_against_the_top_on_the_structures_mesh": 0.0, "parting_Rh1–H6_Å": 2.23, "bonded": "Rh to 2 Al and 2 Rh; C to 1 Rh; H to 1 Al and 1 Rh"}, "after": {"eV_against_the_top_on_the_structures_mesh": -0.1, "parting_Rh1–H6_Å": 3.29, "bonded": "Rh to 2 Al and 2 Rh; C to 1 Rh; H to 1 Al and 2 Rh"}}, "at_the_top": {"bonds_to_the_slab_Å": {"Rh1–Al(s)": [2.4, 2.47], "Rh1–Rh(s)": [2.74, 2.95], "C2–Rh(s)": [2.17], "H6–Rh(s)": [1.8], "H6–Al(s)": [2.01]}, "own_bonds_Å": {"Rh1–C2": 1.95, "C2–O3": 1.17, "Rh1–C4": 1.91, "C4–O5": 1.15}, "bader_charge_e": -1.16, "bader_charges_e": {"Rh1": -0.46, "C2": 0.83, "O3": -1.1, "C4": 0.96, "O5": -1.1, "H6": -0.29}, "work_function_eV": {"clean": 5.05, "with_it": 5.44}, "d_band_centre_of_the_bonded_atoms_when_clean_eV": -1.61, "largest_move_of_a_slab_atom_Å": 0.2, "wavenumbers_cm-1": "416i 35 45 52 97 120 154 177 282 353 387 424 436 451 671 1097 1834 2011", "structure_Å": "Rh1 0.00 0.00 1.75; C2 -1.74 0.82 2.09; O3 -2.56 1.06 2.89; C4 0.47 -1.11 3.24; O5 0.75 -1.83 4.09; H6 2.10 0.09 0.99; Al(s) 0.93 1.26 -0.16; Al(s) -0.82 -1.41 -0.01; Rh(s) -1.70 1.17 -0.05; Rh(s) 1.86 -1.29 -0.13"}}, "run_times": ["a search for a fragment's poses with the learned potential PET-MAD (70 atoms): 429 s on 16 vCPUs (AMD EPYC).", "a search for a step's saddles with the learned potential PET-MAD (70 atoms): 496 s on 16 vCPUs (Intel Xeon).", "rev-vdW-DF2 search for a saddle and its ends in our DFT code, with the learned potential PET-MAD choosing the steps, 2 runs (70 atoms): 442 to 1,379 s each on 16 vCPUs (Intel Xeon).", "rev-vdW-DF2 relaxation of a slab in our DFT code (64 atoms): 21 s on 16 vCPUs (AMD EPYC).", "rev-vdW-DF2 single point on a slab in our DFT code, with a search for lower electronic states, 3 runs (64 to 70 atoms): 12 to 162 s each on 16 vCPUs (AMD EPYC).", "r²SCAN+rVV10 single point on a slab in our DFT code, with a search for lower electronic states, 2 runs (64 to 70 atoms): 72 to 91 s each on 16 vCPUs (AMD EPYC).", "optB88-vdW single point on a slab in our DFT code, with a search for lower electronic states, 2 runs (64 to 70 atoms): 21 to 55 s each on 16 vCPUs (AMD EPYC, Intel Xeon).", "RPBE single point on a slab in our DFT code, with a search for lower electronic states, 2 runs (64 to 70 atoms): 18 to 23 s each on 16 vCPUs (AMD EPYC).", "searches for saddles and their ends with a learned potential, and not DFT (70 atoms): 22 s on one shared H100.", "rev-vdW-DF2 force constants of an adsorbate by finite differences in our DFT code (70 atoms): 778 s on 16 vCPUs (Intel Xeon)."]}